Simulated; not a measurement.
{"step": "SiCl2F* → SiClF* + Cl*", "face": "tetragonal WSi₂(112)", "about": "Part of a network of reactions for the thermal atomic layer deposition of WSi2 on itself. The slab was cut from the crystal at rev-vdW-DF2's lattice (a = 3.226, c = 7.858 Å), and is 8.4 Å thick, with its lowest 57% of atoms held and Si outermost. In rev-vdW-DF2 it had the lowest surface energy of 19 endings of 9 low-index faces that aren't polar, each in its smallest cell, at chemical potentials midway between those of the film's equilibria with its two neighbouring solids. In rev-vdW-DF2's tests of this slab with Cl, CO and an adatom, a finer k-mesh than the energies' moved an energy of adsorption by up to 0.005 eV (0.3%), a wider cell (where the site was the same) by 0.04 eV (2.4%), and more held layers by 0.09 eV (5.5%), where the percentages are of those energies' mean size. Its outer atoms shift off their symmetric places, in patterns that lie within 0.02 eV a cell of one another. The film is taken to be this form of the crystal, though it may grow in another, or be amorphous.", "method": "Plane-wave PAW DFT in our DFT code. rev-vdW-DF2 made the structures and vibrations, from starts that learned potentials proposed, and r²SCAN+rVV10, optB88-vdW and RPBE are single points on those structures. optB88-vdW is close kin to rev-vdW-DF2, so their agreement shows little, and RPBE has no dispersion, so it binds large fragments too weakly. A star marks what is adsorbed. Each fragment is alone in its cell on a clean face, where a film that grows is crowded and rough. Energies are electronic, with no zero-point energy unless they say so. The slab is W24Si60, with its lowest 48 atoms held, in a cell of 1.24 nm² by 25 Å, with a dipole correction. Its k-mesh is 2×2 shifted for structures and 3×3 for energies, which are extrapolated from a Gaussian smearing of 0.2 eV. Each energy had a search for lower electronic states. rev-vdW-DF2's also tested for a magnet, and the other methods have spin only where it found one. Wavenumbers are with the slab held still, so by the reduced mass the stretch of a bond to one of its atoms is too low, by up to about half where that atom is much the lighter. Reactants and products are each at their lowest found, and apart, from runs that aren't among those timed here. Atoms count as bonded within 1.22 times the sum of their covalent radii plus 0.1 Å, and hollows of different stacking aren't told apart.", "search": "The learned potential PET-MAD began 18 scans and 40 guesses with the bonds half made, and refined the lowest, which it also tried at 24 other places. Another learned potential climbed from 32 copies of the lowest tops. DFT tried 2 of the lowest paths, and a lower one may exist. Moves between sites and conformers are taken to be faster than the step. One calculator jumped between all these structures, which is the likely cause of any warning on its trajectory's energy.", "known_errors": ["Against 15 barriers of small molecules on Ru, Rh, Ir and NiAl, derived from measurements (three are those of functionals that match molecular beams, one of them RPBE), the mean absolute error was 0.41 eV (46% of the mean size) in rev-vdW-DF2, 0.50 (55%) in r²SCAN+rVV10, 0.35 (39%) in optB88-vdW and 0.16 (18%) in RPBE. On average rev-vdW-DF2 put the 7 from the gas 0.56 eV (77%) too low, the 5 splittings on the surface 0.29 eV (31%) too low and the 3 recombinations 0.28 eV (22%) too high. In rev-vdW-DF2, 29 differences between them of over 0.2 eV (0.87 on average) were 58% off, and 86% had the right sign. So rev-vdW-DF2 missed our pass mark (0.2 eV and 25%, with differences under 50% off and 85% right in sign). RPBE met it. Trends between faces are barely tested. No measured case had a halogen, a precursor or a large ligand, or was on Mo or a silicide.", "A random 162 steps were searched again on PET-MAD alone, about three times as hard and from another seed. In rev-vdW-DF2 its top was over 0.1 eV lower (about 14% of a typical barrier) in 24, and that much higher in 11. Only 10 of the lower ones were converged saddles that lead to the products, and those were at most 0.5 eV lower.", "As a test of the program alone, VASP made r²SCAN+rVV10 single points on the same structures for 1099 steps of smaller fragments without spin. Its barriers differed from our DFT code's by a mean 0.004 eV (0.6% of their mean size), and by at most 0.03."], "outcome": "The top is a saddle that was converged on DFT's forces, with a negative curvature along its mode. DFT relaxations from its two sides gave the structures before and after it. Those could stop at 0.05 eV/Å, so either may be a shelf and no true minimum.", "top_above_the_reactants_eV": {"rev-vdW-DF2": 0.14, "r²SCAN+rVV10": 0.13, "optB88-vdW": 0.24, "RPBE": 0.47, "range": "0.34 eV, 139% of their mean size (0.11 eV without RPBE)"}, "reaction_energy_eV": {"rev-vdW-DF2": -0.31, "r²SCAN+rVV10": -0.38, "optB88-vdW": -0.25, "RPBE": -0.14, "range": "0.24 eV, 89% of their mean size (0.13 eV without RPBE)", "signs": "agree"}, "rates": {"about": "By transition-state theory, at kT/h over the highest in free energy of the top and the two sides, with no tunnelling, diffusion or count of equivalent paths. Where two fragments meet, a constant is per site, and is to be multiplied by both coverages. The adsorbate's atoms vibrate harmonically on a rigid slab, with imaginary modes and those under 50 cm⁻¹ raised to that, which understates the entropy of what is loosely bound.", "°C": [200, 300, 400], "forward": {"rev-vdW-DF2_zero_point_change_to_the_top_eV": -0.02, "rev-vdW-DF2_prefactor_over_the_top_at_300_°C_per_s": "1.4e+12", "log10_rate_constant_per_s": {"rev-vdW-DF2": [10.9, 11.1, 11.3], "r²SCAN+rVV10": [11.0, 11.2, 11.4], "optB88-vdW": [9.7, 10.2, 10.5], "RPBE": [7.4, 8.2, 8.8], "range": [3.6, 3.0, 2.6], "range_without_RPBE": [1.3, 1.0, 0.9]}}, "backward": {"rev-vdW-DF2_zero_point_change_to_the_top_eV": -0.01, "rev-vdW-DF2_prefactor_over_the_top_at_300_°C_per_s": "1.9e+12", "log10_rate_constant_per_s": {"rev-vdW-DF2": [7.6, 8.4, 9.0], "r²SCAN+rVV10": [6.9, 7.9, 8.5], "optB88-vdW": [7.1, 8.0, 8.7], "RPBE": [5.9, 7.0, 7.8], "range": [1.7, 1.4, 1.2], "range_without_RPBE": [0.7, 0.5, 0.5]}}}, "in_rev-vdW-DF2": {"apart": {"SiCl2F*": "Si to 1 Si", "Cl*": "Cl to 1 Si", "SiClF*": "Si to 1 Si and 1 W"}, "along_the_path": {"before": {"eV_against_the_top_on_the_structures_mesh": -0.01, "parting_Si2–Cl4_Å": 2.35, "bonded": "Si to 2 Si and 1 W; Cl to 1 Si"}, "top": {"eV_against_the_top_on_the_structures_mesh": 0.0, "parting_Si2–Cl4_Å": 2.59, "bonded": "Si to 2 Si and 1 W; Cl to 1 Si"}, "after": {"eV_against_the_top_on_the_structures_mesh": -0.1, "parting_Si2–Cl4_Å": 3.3, "bonded": "Si to 2 Si and 1 W; Cl to 1 Si"}}, "at_the_top": {"bonds_to_the_slab_Å": {"Si2–W(s)": [2.43], "Si2–Si(s)": [2.7, 2.81], "Cl4–Si(s)": [2.21]}, "own_bonds_Å": {"F1–Si2": 1.61, "Si2–Cl3": 2.1, "Si2–Cl4": 2.59}, "bader_charge_e": -0.67, "bader_charges_e": {"F1": -0.86, "Si2": 1.6, "Cl3": -0.71, "Cl4": -0.69}, "work_function_eV": {"clean": 4.63, "with_it": 4.76}, "d_band_centre_of_the_bonded_atoms_when_clean_eV": -0.31, "largest_move_of_a_slab_atom_Å": 0.77, "wavenumbers_cm-1": "22 57 69 74 135 149 197 225 273 306 496 819", "structure_Å": "F1 0.00 0.00 1.97; Si2 -0.52 1.34 1.23; Cl3 -0.01 2.79 2.66; Cl4 -2.83 0.69 2.20; W(s) -0.99 1.80 -1.11; Si(s) 1.51 0.98 -0.51; Si(s) -2.91 0.53 0.00"}}, "doubts": ["Some of these results are doubtful; see the notes after them."], "notes_on_the_results": {"doubts": ["On a rigid slab the saddle has no imaginary mode, so its lowest one is left out of the rates.", "The top moves distant atoms of the slab by up to 0.45 Å, so its energy may include a change of the face itself."]}, "run_times": ["a search for a fragment's poses with the learned potential PET-MAD (88 atoms): 416 s on 16 vCPUs (AMD EPYC).", "a search for a step's saddles with the learned potential PET-MAD (88 atoms): 577 s on 16 vCPUs (AMD EPYC).", "rev-vdW-DF2 search for a saddle and its ends in our DFT code, with the learned potential PET-MAD choosing the steps (88 atoms): 641 s on 16 vCPUs (AMD EPYC).", "rev-vdW-DF2 relaxation of a slab in our DFT code (84 atoms): 26 s on 16 vCPUs (AMD EPYC).", "rev-vdW-DF2 single point on a slab in our DFT code, with a search for lower electronic states, 3 runs (84 to 88 atoms): 16 to 295 s each on 16 vCPUs (AMD EPYC).", "r²SCAN+rVV10 single point on a slab in our DFT code, with a search for lower electronic states, 2 runs (84 to 88 atoms): 82 to 178 s each on 16 vCPUs (AMD EPYC).", "optB88-vdW single point on a slab in our DFT code, with a search for lower electronic states, 2 runs (84 to 88 atoms): 29 to 54 s each on 16 vCPUs (AMD EPYC).", "RPBE single point on a slab in our DFT code, with a search for lower electronic states, 2 runs (84 to 88 atoms): 19 to 43 s each on 16 vCPUs (AMD EPYC).", "searches for saddles and their ends with a learned potential, and not DFT (88 atoms): 23 s on one shared H100.", "rev-vdW-DF2 force constants of an adsorbate by finite differences in our DFT code (88 atoms): 330 s on 16 vCPUs (AMD EPYC)."]}